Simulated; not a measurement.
{"formula": "YPt2B2C", "space_group": "I4/mmm", "property": "plasma frequency and Fermi velocity", "method": {"name": "r²SCAN", "program": "The DFT code and BoltzTraP2 26.3.1", "known_error": "In our tests on 28 metals, its plasma frequencies missed the measured ones by 13% in the median and were mostly too high, most of all in the magnets Fe and FeSn, at 1.7 and 2.6 times the measured."}, "notes": ["BoltzTraP2 interpolated the bands from 1624 irreducible k-points. The sums over the Fermi surface are at 300 K, without spin–orbit coupling. The plasma frequency is Drude's, unscreened. All electrons are taken to have one mean free path λ, which isn't calculated. Correlations that make electrons heavier are left out."], "structure": {"cell": {"a": 3.776, "c": 10.809}, "sites": [["Y", "2a", 0, 0, 0], ["Pt", "4d", 0, 0.5, 0.25], ["B", "4e", 0, 0, 0.3637], ["C", "2b", 0, 0, 0.5]], "relaxed_in": "r²SCAN", "starting_structure": "a calculated one from the Materials Cloud three-dimensional crystals database, as copied in the data set Massive Atomic Diversity"}, "values": {"plasma_frequency_eV": 5.15, "rms_fermi_velocity_1e5_m_per_s": 5.81, "resistivity_times_mean_free_path_1e-16_ohm_m2": 12.5, "lowest_plasma_frequency_eV": 5.07, "highest_plasma_frequency_eV": 5.31, "resistivity_times_mean_free_path_along_best_axis_1e-16_ohm_m2": 12.4, "resistivity_times_mean_free_path_along_worst_axis_1e-16_ohm_m2": 12.5}, "ground_state": {"method": "r²SCAN", "program": "dft", "energy_above_hull_meV_per_atom": 62, "magnetic_order": "none"}, "notes_on_the_results": {"notes": ["The plasma frequency is 5.07 eV in the ab plane and 5.31 along c, with a root mean square of 5.15.", "The resistivity times λ is 12.5 × 10⁻¹⁶ Ω m² in the ab plane and 12.4 along c, with a harmonic mean of 12.5."]}, "run_times": {"this_property": ["r²SCAN single point with band energies, 5 runs (6 atoms, 576 k-points): from 4 s (bands at 89 k-points) to 12 s (bands at 320 k-points) on 4 vCPUs (AMD EPYC), summing to 43 s.", "r²SCAN single point with band energies, 2 runs (6 atoms, 576 k-points): 4 s (bands at 556 k-points) and 21 s (bands at 1,624 k-points) on 16 vCPUs.", "BoltzTraP2, band interpolation and Boltzmann transport, 4 runs (6 atoms, 4 bands): from 9 s (244 irreducible k-points) to 29 s (1,624 irreducible k-points) on 4 vCPUs, summing to 59 s.", "Together these used 13 vCPU-minutes."]}}